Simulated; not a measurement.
{"formula": "K3Cu3As2", "space_group": "R-3m", "property": "band gap under pressure", "method": {"name": "r²SCAN, from cells of slightly less and more volume with the shape and atoms relaxed, at 0 K", "program": "dft", "known_error": "In our tests of r²SCAN on nine mostly stiff crystals without moments, the gap's dE/d ln V was on average 1.0 eV from the measured one and its dE/dP 7 meV per GPa, though a soft crystal's error per GPa can be many times that."}, "notes": ["The remaining notes are on the crystal's structure and ground state.", "The gap in r²SCAN is typically 20 to 30% too narrow, by our tests."], "caution": "Some of these results are doubtful; see the notes after them.", "values": {"gap_slope_with_pressure_meV_per_GPa": null, "gap_slope_with_log_volume_eV": null, "least_direct_gap_slope_with_log_volume_eV": 2.98, "hydrostatic_bulk_modulus_GPa": 27.2}, "structure": {"cell": {"a": 5.749, "c": 20.505}, "sites": [["K", "3a", 0, 0, 0], ["K", "6c", 0, 0, 0.4105], ["Cu", "9d", 0.5, 0, 0.5], ["As", "6c", 0, 0, 0.2469]], "relaxed_in": "r²SCAN", "starting_structure": "a calculated one from the Materials Project"}, "ground_state": {"method": "r²SCAN", "program": "dft", "energy_above_hull_meV_per_atom": 0, "band_gap_eV": 1.45, "magnetic_order": "none"}, "notes_on_the_results": {"notes": ["With 2% less and more volume (steps of 0.02 in ln V), and the shape and atoms relaxed, the pressure changes by +0.57 and −0.52 GPa, which is a bulk modulus of 27.2 GPa. Each 1% of volume changes a by 0.39% and c by 0.22%.", "The r²SCAN gap changes by −53 meV when squeezed and by +24 meV when stretched. Those make no single slope, as the bottom of the conduction bands moves to another k-point when squeezed. The squeezed side alone gives a dE/d ln V of 2.66 eV and the stretched side 1.20, and neither counts as a result.", "The least direct gap changes by −60 meV when squeezed and by +59 meV when stretched, so its dE/d ln V is 2.98 eV and its dE/dP is −109.6 meV per GPa."]}, "run_times": {"this_property": ["r²SCAN relaxation in a fixed cell, 5 runs (8 atoms, 245 k-points): from 6 s (2 steps) to 9 s (3 steps) on 16 vCPUs (AMD EPYC), summing to 38 s.", "r²SCAN single point with band energies, 3 runs (8 atoms, 4×4×4 k-mesh): from 9 s (bands at 27 k-points) to 10 s (bands at 28 k-points) on 4 vCPUs (AMD EPYC), summing to 29 s.", "Together these used 12 vCPU-minutes."]}}